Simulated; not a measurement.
{"material": "Mo2BC", "space_group": "Cmcm (63)", "method": "Plane-wave PAW DFT in our DFT code, on a perfect, fully ordered crystal, which may really be disordered, or stable only at another pressure or temperature. The main method, r²SCAN, relaxed it at 0 K within its space group, and searched its primitive cell for a lower electronic or magnetic state. Its Fermi surface is in r²SCAN, PBEsol, LAK (the meta-GGA of Lebeda, Aschebrock and Kümmel), HSE06 and r²SCAN with spin–orbit coupling, all from that structure and any moments, with no further search. Spin–orbit coupling is left out unless it's named. The interpolated bands were cut into sheets at a row of energies, for a thermal mean at 295 K, and Chambers's formula was summed over the electrons' semiclassical orbits on them, without magnetic breakdown. Except in any section on phonons, the scattering isn't calculated. Every state is assumed to have either the same mean free path λ or the same relaxation time, whose size then cancels from the weak-field Hall coefficient. In r²SCAN, PBEsol, LAK and r²SCAN with spin–orbit coupling the sheets are the program's coarser ones, since the run with the usual ones failed. The Hall tensors for assumed scattering in r²SCAN, PBEsol, LAK and r²SCAN with spin–orbit coupling, at 295 K, and any bands' parts of them, come instead from further runs, in which our own code summed the weak-field limit of Chambers's formula over the sheets' triangles, with no orbits. Those sheets were cut at the usual accuracy, though in PBEsol, LAK and r²SCAN with spin–orbit coupling without the program's optional refinement.", "definitions": "The Hall tensor R is that of E = (R B) × J, and is negative for electrons. Its mean is a third of its trace. The Hall density is 1/|eR|, from that mean, and counts the carriers only for a single round pocket. ρλ is the resistivity times an equal path, and its mean is that of the mean conductivity. The Hall mobility is the size of the mean R over the mean resistivity, so in an anisotropic metal it mixes directions. It's left out where the anisotropy is extreme, or puts it above the mobility for every choice of axes. The ballistic conductance is per area of the named plane. x lies along a, y in the plane of a and b, and z at right angles to both.", "tests": "Our tests, as shares of a Hall tensor's largest component (or of 0.5e-10 m³/C, if that is more), for assumed scattering: in the main method, finer meshes and sheets moved about 4,000 metals' tensors at 0 K by a median 0.3%, about one in 100 by over 10%, and the worst by 56%. Our own sum over the triangles stands in for the orbits where the usual sheets failed, where ρλ differs over tenfold between directions, or where the tensors at 0 and 295 K lie very far apart. In PBEsol, VASP with BoltzTraP2 repeated 131 cells of up to 8 atoms within a median 2.5% for equal paths and 5% for equal times, though a tenth were over about 20% off, and the worst 73%. The finer settings moved the mean transverse magnetoresistance at 100 T nm by a median 0.3% of itself and up to 20%, where it's over 0.001%. HSE06's k-mesh is twice as coarse as the others', and neither it nor the phonons' meshes were tested.", "lab_check": "Our Hall coefficients missed their lab check, which was fixed beforehand for equal paths. In 15 nonmagnetic compounds at room temperature, two of them silicides and none an aluminide, the main method's differed from the measured ones by a median 59%, with one sign wrong, and 5 of 14 elements' signs were wrong too. For equal times the compounds' differed by 57%, with no sign wrong. With the phonons' own scattering they differed by 39%, with no sign wrong, in the 14 that gave a value. Most of the measurements are of films or were read off figures, and three doubtful ones were left out. Other studies of three of our worst misses, which we looked for only afterwards, differ from those used by up to tenfold and lie nearer to ours, so these figures may overstate our errors up to twofold.", "doubts": ["Some of these results are doubtful; see the notes after them."], "with_the_phonons'_scattering": {"method": "The linearised Boltzmann equation was solved at 295 K, at each functional's own 0 K lattice and without spin–orbit coupling, with harmonic phonons and their couplings from density-functional perturbation theory. It leaves out thermal expansion, anharmonicity, defects and all other scattering. The mean free path is ρλ over the resistivity, averaged over three axes.", "no_result": {"r²SCAN": "Its harmonic phonons have imaginary modes, of up to 5.6i meV, beside which the scattering has no converged value."}}, "Hall_coefficient_at_295_K_for_assumed_scattering_1e-10_m3_C": {"r²SCAN": {"equal_mean_free_paths": {"field along a": -1.51, "field along b": -1.73, "field along c": -2.6, "mean": -1.95}, "equal_relaxation_times": {"field along a": -1.8, "field along b": -1.36, "field along c": -2.44, "mean": -1.87}}, "PBEsol": {"equal_mean_free_paths": {"field along a": -1.51, "field along b": -1.66, "field along c": -2.67, "mean": -1.95}, "equal_relaxation_times": {"field along a": -1.79, "field along b": -1.35, "field along c": -2.39, "mean": -1.84}}, "LAK": {"equal_mean_free_paths": {"field along a": -1.5, "field along b": -1.77, "field along c": -2.56, "mean": -1.94}, "equal_relaxation_times": {"field along a": -1.82, "field along b": -1.37, "field along c": -2.52, "mean": -1.91}}, "HSE06": {"equal_mean_free_paths": {"field along a": -1.72, "field along b": -1.69, "field along c": -2.72, "mean": -2.04}, "equal_relaxation_times": {"field along a": -1.92, "field along b": -1.33, "field along c": -2.67, "mean": -1.98}}, "r²SCAN with spin–orbit coupling": {"equal_mean_free_paths": {"field along a": -1.51, "field along b": -1.72, "field along c": -2.91, "mean": -2.05}, "equal_relaxation_times": {"field along a": -1.93, "field along b": -1.37, "field along c": -2.75, "mean": -2.02}}}, "its_mean_for_equal_paths": {"sign": "All 5 methods with a value have it negative, though they share that assumption.", "range_across_methods_1e-10_m3_C": 0.11, "as_percent_of_their_mean_size": 5.5}, "from_that_mean": {"r²SCAN": {"sign": "as of electrons", "Hall_density_1e22_per_cm3": 3.21, "Hall_density_per_atom": 0.331, "Hall_mobility_for_each_nm_of_path_cm2_V_s": 1.74}, "PBEsol": {"sign": "as of electrons", "Hall_density_1e22_per_cm3": 3.2, "Hall_density_per_atom": 0.331, "Hall_mobility_for_each_nm_of_path_cm2_V_s": 1.74}, "LAK": {"sign": "as of electrons", "Hall_density_1e22_per_cm3": 3.22, "Hall_density_per_atom": 0.332, "Hall_mobility_for_each_nm_of_path_cm2_V_s": 1.74}, "HSE06": {"sign": "as of electrons", "Hall_density_1e22_per_cm3": 3.06, "Hall_density_per_atom": 0.316, "Hall_mobility_for_each_nm_of_path_cm2_V_s": 1.79}, "r²SCAN with spin–orbit coupling": {"sign": "as of electrons", "Hall_density_1e22_per_cm3": 3.05, "Hall_density_per_atom": 0.315, "Hall_mobility_for_each_nm_of_path_cm2_V_s": 1.81}}, "by_band_in_r²SCAN_for_equal_paths": {"about": "The bands near the Fermi level, upwards in energy, but for those with next to no part. Two that a screw axis sticks together on a face of the zone count as one.", "bands": [{"percent_of_the_conductivity": 5.0, "part_of_the_mean_Hall_coefficient_1e-10_m3_C": 0.842}, {"percent_of_the_conductivity": 57.1, "part_of_the_mean_Hall_coefficient_1e-10_m3_C": -1.52}, {"percent_of_the_conductivity": 37.9, "part_of_the_mean_Hall_coefficient_1e-10_m3_C": -1.27}]}, "magnetoresistance": {"about": "The rise of the resistivity in a field, in % and to no finer than 0.001, for equal paths. It depends only on the field times the path. A mean is over fields and currents along x, y and z. These values have no lab check.", "transverse_mean": {"r²SCAN": {"100 T nm": 2.0, "1000 T nm": 48.0}, "PBEsol": {"100 T nm": 2.1, "1000 T nm": 48.0}, "LAK": {"100 T nm": 2.0, "1000 T nm": 48.0}, "HSE06": {"100 T nm": 1.9, "1000 T nm": 44.0}, "r²SCAN with spin–orbit coupling": {"100 T nm": 1.8, "1000 T nm": 47.0}}, "longitudinal_mean": {"r²SCAN": {"100 T nm": 0.94, "1000 T nm": 14.0}, "PBEsol": {"100 T nm": 0.95, "1000 T nm": 14.0}, "LAK": {"100 T nm": 0.93, "1000 T nm": 14.0}, "HSE06": {"100 T nm": 0.87, "1000 T nm": 12.0}, "r²SCAN with spin–orbit coupling": {"100 T nm": 0.8, "1000 T nm": 13.0}}, "in_r²SCAN_at_100_T_nm": {"field along x": {"current along x": 0.65, "current along y": 4.6, "current along z": 1.1}, "field along y": {"current along x": 1.2, "current along y": 1.5, "current along z": 1.3}, "field along z": {"current along x": 0.97, "current along y": 3.0, "current along z": 0.64}}}, "Fermi_surface": {"r²SCAN": {"rho_lambda_1e-16_ohm_m2": {"along a": 8.72, "along b": 23.5, "along c": 9.06, "mean": 11.2}, "mean_speed_1e5_m_s": 5.42, "ballistic_conductance_1e15_S_m2": {"(001)": 0.768, "(100)": 0.788, "(010)": 0.412, "(110)": 0.78, "(101)": 0.761, "(011)": 0.761, "(111)": 0.757}}, "PBEsol": {"rho_lambda_1e-16_ohm_m2": {"along a": 8.73, "along b": 23.5, "along c": 9.06, "mean": 11.2}, "mean_speed_1e5_m_s": 5.22, "ballistic_conductance_1e15_S_m2": {"(001)": 0.766, "(100)": 0.786, "(010)": 0.411, "(110)": 0.778, "(101)": 0.762, "(011)": 0.759, "(111)": 0.758}}, "LAK": {"rho_lambda_1e-16_ohm_m2": {"along a": 8.68, "along b": 23.1, "along c": 9.07, "mean": 11.2}, "mean_speed_1e5_m_s": 5.42, "ballistic_conductance_1e15_S_m2": {"(001)": 0.771, "(100)": 0.792, "(010)": 0.415, "(110)": 0.785, "(101)": 0.76, "(011)": 0.763, "(111)": 0.757}}, "HSE06": {"rho_lambda_1e-16_ohm_m2": {"along a": 8.7, "along b": 25.6, "along c": 9.23, "mean": 11.4}, "mean_speed_1e5_m_s": 6.5, "ballistic_conductance_1e15_S_m2": {"(001)": 0.754, "(100)": 0.786, "(010)": 0.387, "(110)": 0.777, "(101)": 0.749, "(011)": 0.746, "(111)": 0.745}}, "r²SCAN with spin–orbit coupling": {"rho_lambda_1e-16_ohm_m2": {"along a": 8.76, "along b": 24.4, "along c": 9.06, "mean": 11.3}, "mean_speed_1e5_m_s": 5.35, "ballistic_conductance_1e15_S_m2": {"(001)": 0.765, "(100)": 0.783, "(010)": 0.399, "(110)": 0.776, "(101)": 0.757, "(011)": 0.757, "(111)": 0.753}}}, "at_0_K": {"Hall_coefficient_1e-10_m3_C": {"r²SCAN": {"equal_mean_free_paths": {"field along a": -1.7, "field along b": -1.86, "field along c": -2.92, "mean": -2.16}, "equal_relaxation_times": {"field along a": -1.7, "field along b": -1.4, "field along c": -2.5, "mean": -1.86}}}, "largest_change_of_a_component_with_finer_meshes_and_sheets_in_r²SCAN": {"equal_mean_free_paths": {"1e-10_m3_C": 0.006, "percent_of_the_largest_component": 0.2}, "equal_relaxation_times": {"1e-10_m3_C": 0.008, "percent_of_the_largest_component": 0.3}}}, "copper_calculated_likewise": {"Hall_coefficient_at_295_K_1e-10_m3_C": {"with_the_phonons'_scattering": {"r²SCAN": -0.399, "PBEsol": -0.389, "RPBE": -0.477}, "equal_mean_free_paths": {"r²SCAN": -0.357, "PBEsol": -0.358, "LAK": -0.35, "HSE06": -0.375}, "equal_relaxation_times": {"r²SCAN": -0.452, "PBEsol": -0.453, "LAK": -0.444, "HSE06": -0.472}}, "transverse_magnetoresistance_at_100_T_nm_percent": {"r²SCAN": 0.027, "PBEsol": 0.027, "LAK": 0.027, "HSE06": 0.028}}, "structure_in_r²SCAN": {"conventional_cell": {"lengths_A": [3.0981, 17.4068, 3.0652], "angles_deg": [90.0, 90.0, 90.0]}, "primitive_vectors_A": [[1.549, -8.7034, 0.0], [1.549, 8.7034, 0.0], [0.0, 0.0, 3.0652]], "fractional_sites": [["Mo", 0.9282, 0.0718, 0.25], ["Mo", 0.0718, 0.9282, 0.75], ["Mo", 0.6846, 0.3154, 0.25], ["Mo", 0.3154, 0.6846, 0.75], ["B", 0.5284, 0.4716, 0.25], ["B", 0.4716, 0.5284, 0.75], ["C", 0.8086, 0.1914, 0.25], ["C", 0.1914, 0.8086, 0.75]]}, "notes_on_the_results": {"doubts": ["In HSE06 the program warned of a possible lower state, with a gap or unpaired spins, though true metals can get that warning too. None was searched for.", "Its lattice has imaginary harmonic phonons at 295 K in r²SCAN, of up to 5.6i meV. Whether the real crystal keeps this structure wasn't calculated. In r²SCAN the program warned that its phonons hadn't converged with their meshes.", "In r²SCAN its ρλ differs 2.7-fold between directions, so a polycrystal's Hall coefficient can lie far from this mean."]}, "run_times": ["r²SCAN relaxation of the crystal, with a search for lower electronic states, in our DFT code (8 atoms): 365 s on 32 vCPUs (AMD EPYC 9755).", "r²SCAN Fermi sheets at 295 K, with their orbits in a magnetic field, in our DFT code, in which at least one calculation stopped for want of memory: 58 s on 16 vCPUs (AMD EPYC 9R45).", "r²SCAN Fermi sheets at 295 K, with their orbits in a magnetic field, in our DFT code (8 atoms): 47 s on 16 vCPUs (AMD EPYC).", "r²SCAN Fermi sheets at 0 K, with their orbits in a magnetic field, in our DFT code, 2 runs (8 atoms): 44 to 158 s each on 16 vCPUs (Intel Xeon).", "PBEsol Fermi sheets at 295 K, with their orbits in a magnetic field, in our DFT code, in which at least one calculation stopped for want of memory: 52 s on 16 vCPUs (AMD EPYC 9R45).", "PBEsol Fermi sheets at 295 K, with their orbits in a magnetic field, in our DFT code (8 atoms): 43 s on 16 vCPUs (AMD EPYC).", "LAK Fermi sheets at 295 K, with their orbits in a magnetic field, in our DFT code, in which at least one calculation stopped for want of memory: 62 s on 16 vCPUs (AMD EPYC 9R45).", "LAK Fermi sheets at 295 K, with their orbits in a magnetic field, in our DFT code (8 atoms): 33 s on 16 vCPUs (AMD EPYC).", "HSE06 Fermi sheets at 295 K, with their orbits in a magnetic field, in our DFT code (8 atoms): 530 s on 16 vCPUs (Intel Xeon).", "r²SCAN with spin–orbit coupling Fermi sheets at 295 K, with their orbits in a magnetic field, in our DFT code, in which at least one calculation stopped for want of memory: 330 s on 16 vCPUs (Intel Xeon).", "r²SCAN with spin–orbit coupling Fermi sheets at 295 K, with their orbits in a magnetic field, in our DFT code (8 atoms): 132 s on 16 vCPUs (Intel Xeon).", "r²SCAN phonons and their Hall coefficient, in our DFT code (8 atoms): 7,736 s on 32 vCPUs (AMD EPYC).", "r²SCAN Fermi sheets at 295 K, for the sum over their triangles, in our DFT code (8 atoms): 241 s on 16 vCPUs (AMD EPYC 9755).", "PBEsol Fermi sheets at 295 K, for the sum over their triangles, in our DFT code (8 atoms): 61 s on 16 vCPUs (Intel Xeon).", "LAK Fermi sheets at 295 K, for the sum over their triangles, in our DFT code (8 atoms): 62 s on 16 vCPUs (Intel Xeon).", "r²SCAN with spin–orbit coupling Fermi sheets at 295 K, for the sum over their triangles, in our DFT code (8 atoms): 325 s on 16 vCPUs (Intel Xeon)."]}